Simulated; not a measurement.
{"property": "cleavage", "host": "CoAl", "host_structure": "B2", "plane": "(2 1 1)", "series": ["The cleavage of B2 CoAl", "The cleavage of B2 crystals on (2 1 1)"], "definition": "The work of separation is the energy to part the crystal at a cut, per unit area, and so is the sum of the two new faces' energies. The rigid one moves the two sides apart with no atom relaxed, and the traction is its slope with the opening. The cut is the one with the lowest relaxed work that was found in the plane's own cell, and the lowest work also counts any wider cell that was searched. Griffith's toughness is the stress intensity at which a sharp mode-I crack on this plane releases the lowest work, by anisotropic elasticity in plane strain. It is given as a range over the directions of the crack's front. It leaves out lattice trapping and plastic flow, so a ductile metal's real toughness is far higher. The z axis is the plane's normal, so a slab's upper face is (2 1 1).", "method": "r²SCAN in VASP 6.6.1 (a patched build), on 28 atoms that are 16.1 Å thick, in a cell of 3.99 × 4.88 Å, with about 12.5 Å of vacuum once they're apart. The learned potential PET-MAD ranked 2 cuts of the plane's own cell, and searched the lowest for other forms, in 90 relaxations from shakes and bursts of heat. It searched 3 doubled cells likewise, for reconstructions and stepped cuts, in 972 more. r²SCAN then relaxed the starts that are listed, and every value and structure here is DFT's. No atom was added or removed, and a reconstruction of a longer period would be missed. Proposed forms in which a layer peels off were left out, since in a metastable crystal they begin another phase. So were clean faces on which the search's heat or hard shakes had put an atom on another element's site, or sunk one metal below another, which takes diffusion. The slab's middle, with 8 of its atoms, was held as in the crystal. The rest was relaxed on 36 k-points, and the energy is on 100 k-points, with Methfessel–Paxton smearing of 0.2 eV and, where its faces differ, a dipole correction. A relaxation had that only if the slab has a gap and its two vacuum levels differ by over 1 eV. The closed cell has the same points in the plane, and its cut was opened by lengthening its third vector, with fewer points along that as it opens, which can move the curve's tail by up to 3% of the work. All values are from plane waves to 600 eV and the PAW datasets Co_sv_GW and Al. Stresses were corrected for the basis's Pulay stress. The clean cells were run without spin. PBEsol, RPBE and r²SCAN+rVV10 repeated the key energies, and the traction at r²SCAN's peak, as single points on its structures, strained to their own lattices, but for r²SCAN+rVV10, which is on r²SCAN's. The other functionals had the starting moments of r²SCAN's magnetic states, and tried no others. Bader's charges are from critic2. Neighbours are listed out to 2.98 Å, or to 1.22 times the nearest one's distance if that is more, and gaps are those on the k-mesh. There is no spin–orbit coupling, zero-point motion or temperature.", "known_errors": "The main method missed its check against published measurements, most of them taken from abstracts or at second hand: Griffith's toughness was off by 64% (1.3 MPa√m) at the median of 12 measured planes of metallic crystals, and too low in 9, as plastic flow adds to the real one, and the order was right in 60% of the pairs whose measurements differ by over 30%. The plane of lowest toughness was one that is seen to cleave most readily in 36 of 47 crystals. In a sample of planes, a finer k-mesh or a thicker slab moved the work by under 1%, but by 3% where a face reconstructs deeply. Single points in a second code, our DFT code, on the same structures gave most works within 2%, and all within about 4%. With dispersion a slab still attracts its images: twice the vacuum raised such functionals' works by up to 0.013 J/m², which is 3% of a layered crystal's. A harder search of the wider cells was then added wherever a wider form competes, except in metallic elements, but such a plane may have a still lower one. The traction is that of the cut of the lowest rigid work, and on the learned potential another cut's peak is over 10% lower in 4% of planes.", "doubts": ["Some of these results are doubtful; see the notes after them."], "rigid_work_of_separation_J_per_m2": {"r2SCAN": 6.04, "PBEsol": 5.92, "RPBE": 4.86, "r2SCAN+rVV10": 6.57}, "relaxed_work_of_separation_J_per_m2": {"r2SCAN": 5.79, "PBEsol": 5.65, "RPBE": 4.65, "r2SCAN+rVV10": 6.32}, "relaxed_work_of_separation_in_a_wider_cell_J_per_m2": {"r2SCAN": 5.72, "PBEsol": 5.62, "RPBE": 4.61, "r2SCAN+rVV10": 6.26}, "agreement_on_the_lowest_work": "The methods span 1.65 J/m², or 30% of their mean size.", "peak_traction_GPa": {"r2SCAN": 39.4, "PBEsol": 36.4, "RPBE": 31.4, "r2SCAN+rVV10": 40.6}, "agreement_on_the_traction": "The methods span 9.2 GPa, or 25% of their mean size.", "opening_at_the_peak_r2SCAN_ang": 0.6, "Griffith_toughness_r2SCAN_MPa_sqrt_m": [1.43, 1.45], "stiffness_along_the_normal_r2SCAN_GPa": 402, "cut": {"bonds_broken_in_the_cell": "8 Co–Al of 2.44 Å, 4 Co–Co of 2.82 Å, 4 Al–Al of 2.82 Å", "outermost_atoms": "1 Co + 1 Al on both faces", "gap_between_its_atomic_planes_ang": 1.15, "bonds_broken_per_nm2": 82.2, "rigid_work_per_broken_bond_r2SCAN_eV": 0.46}, "perfect_crystal_r2SCAN": {"space_group": "Pm-3m (221)", "conventional_cell_to_which_the_indices_refer": {"a_ang": 2.82}, "atoms": [{"element": "Co", "neighbours_ang": "8 Al at 2.442, 6 Co at 2.820", "bader_charge_e": -2.05}, {"element": "Al", "neighbours_ang": "8 Co at 2.442, 6 Al at 2.820", "bader_charge_e": 2.05}]}, "rigid_opening_r2SCAN": {"columns": ["opening_ang", "energy_J_per_m2", "traction_GPa"], "rows": ["0 | 0.0 | 0.01", "0.15 | 0.168 | 20.8", "0.3 | 0.573 | 32.5", "0.45 | 1.108 | 38.0", "0.6 | 1.693 | 39.4", "0.8 | 2.47 | 37.6", "1.05 | 3.343 | 31.8", "1.4 | 4.278 | 22.3", "1.9 | 5.11 | 12.3", "2.6 | 5.671 | 5.08", "3.6 | 5.95 | 1.51", "apart | 6.038 | –"]}, "starts_on_the_coarser_mesh_r2SCAN": [{"start": "the rigid cut", "work_J_per_m2": 5.79, "ended": "as the one given"}, {"start": "the rigid cut", "cut": {"bonds_broken_in_the_cell": "10 Co–Al of 2.44 Å, 4 Co–Co of 2.82 Å, 4 Al–Al of 2.82 Å", "outermost_atoms": "1 Al on the upper face and 1 Co on the lower", "shape": "it shares one atomic plane's atoms between the sides"}, "work_J_per_m2": 6.52}, {"start": "a shake of the best", "work_J_per_m2": 5.79}, {"start": "the potential's lowest", "cells": 2, "cut": "another, which is stepped", "work_J_per_m2": 5.72, "ended": "as the one given"}], "relaxed_slab_r2SCAN": {"work_function_eV": 4.45, "outermost_atoms_of_either_face": [{"element": "Al", "depth_ang": 0.0, "moved_outwards_ang": -0.01, "moved_sideways_ang": 0.07, "neighbours_ang": "1 Co at 2.404, 1 Co at 2.433, 2 Co at 2.449, 1 Co at 2.488, 2 Al at 2.757, 1 Al at 2.854", "bader_charge_e": 1.41}, {"element": "Co", "depth_ang": 0.13, "moved_outwards_ang": -0.14, "moved_sideways_ang": 0.11, "neighbours_ang": "1 Al at 2.298, 2 Al at 2.375, 1 Al at 2.404, 1 Al at 2.488, 2 Co at 2.699, 1 Co at 2.768", "bader_charge_e": -1.76}, {"element": "Al", "depth_ang": 1.06, "moved_outwards_ang": 0.09, "moved_sideways_ang": 0.02, "neighbours_ang": "2 Co at 2.375, 1 Co at 2.429, 1 Co at 2.457, 2 Co at 2.490, 1 Co at 2.530, 2 Al at 2.757, 3 Al at 2.867", "bader_charge_e": 1.84}, {"element": "Co", "depth_ang": 1.12, "moved_outwards_ang": 0.02, "moved_sideways_ang": 0.01, "neighbours_ang": "2 Al at 2.429, 5 Al at 2.453, 2 Co at 2.699, 2 Co at 2.843, 1 Co at 2.854", "bader_charge_e": -1.76}, {"element": "Co", "depth_ang": 2.31, "moved_outwards_ang": -0.01, "moved_sideways_ang": 0.02, "neighbours_ang": "3 Al at 2.424, 3 Al at 2.439, 2 Al at 2.490, 1 Co at 2.768, 2 Co at 2.807, 1 Co at 2.824, 2 Co at 2.843", "bader_charge_e": -1.91}], "structure": {"cell_ang": [[3.988, 0.0, 0.0], [0.0, 4.884, 0.0], [0.0, 0.0, 27.5]], "atoms_ang": ["Co 3.988 -3.366 6.391", "Al 0.000 -0.882 6.256", "Co 5.982 -4.894 7.379", "Al 1.994 -2.466 7.315", "Co 7.976 -6.537 8.564", "Al 3.988 -4.095 8.570", "Co 9.969 -8.142 9.718", "Al 5.982 -5.706 9.668", "Co 11.963 -9.780 10.863", "Al 7.976 -7.333 10.850", "Co 13.957 -11.396 12.006", "Al 9.969 -8.954 12.006", "Co 15.951 -13.024 13.157", "Al 11.963 -10.582 13.157", "Co 17.945 -14.652 14.308", "Al 13.957 -12.210 14.308", "Co 19.939 -16.280 15.459", "Al 15.951 -13.838 15.459", "Co 21.933 -17.896 16.602", "Al 17.945 -15.459 16.615", "Co 23.927 -19.534 17.747", "Al 19.939 -17.086 17.797", "Co 25.920 -21.139 18.901", "Al 21.933 -18.696 18.896", "Co 27.914 -22.782 20.086", "Al 23.927 -20.326 20.151", "Co 29.908 -24.310 21.074", "Al 25.920 -21.910 21.209"]}}, "slab_in_the_wider_cell_r2SCAN": {"cell": "4.88 × 7.98 Å", "sort": "a stepped cut, which shares the atoms otherwise between the sides", "work_function_eV": 4.69, "outermost_atoms_of_either_face": [{"element": "Al", "depth_ang": 0.0, "neighbours_ang": "2 Co at 2.424, 3 Co at 2.448, 2 Al at 2.776, 1 Al at 2.854", "bader_charge_e": 1.37}, {"element": "Co", "depth_ang": 0.16, "neighbours_ang": "1 Al at 2.286, 2 Al at 2.395, 2 Al at 2.447, 2 Co at 2.691, 1 Co at 2.722", "bader_charge_e": -1.72}, {"element": "Al", "depth_ang": 1.03, "neighbours_ang": "1 Co at 2.395, 2 Co at 2.437, 1 Co at 2.461, 1 Co at 2.520, 1 Co at 2.546, 1 Al at 2.754, 1 Al at 2.776, 1 Al at 2.875, 1 Al at 2.931", "bader_charge_e": 1.6}, {"element": "Co", "depth_ang": 1.17, "neighbours_ang": "1 Al at 2.363, 1 Al at 2.385, 1 Al at 2.411, 1 Al at 2.424, 1 Al at 2.437, 1 Al at 2.461, 1 Co at 2.691, 2 Co at 2.789, 1 Co at 2.806", "bader_charge_e": -1.79}, {"element": "Al", "depth_ang": 2.13, "neighbours_ang": "3 Co at 2.414, 1 Co at 2.469, 2 Co at 2.501, 1 Co at 2.569, 2 Al at 2.754, 2 Al at 2.865, 1 Al at 2.909", "bader_charge_e": 1.8}], "structure": {"cell_ang": [[0.0, 4.884, 0.0], [-7.976, 0.0, 0.0], [0.0, 0.0, 28.6]], "atoms_ang": ["Co 3.988 -3.348 6.455", "Al 1.936 -2.468 7.323", "Co 10.028 -4.922 7.467", "Al 3.988 -0.907 6.293", "Co 5.923 -4.922 7.467", "Al 3.988 -4.121 8.607", "Co 11.963 -6.575 8.615", "Al 6.039 -2.468 7.323", "Co 7.976 -6.507 8.536", "Al 5.992 -5.720 9.689", "Co 13.971 -8.157 9.711", "Al 7.976 -4.090 8.419", "Co 9.956 -8.157 9.711", "Al 7.976 -7.327 10.817", "Co 15.951 -9.763 10.864", "Al 9.959 -5.720 9.689", "Co 11.963 -9.791 10.881", "Al 9.963 -8.960 11.997", "Co 17.942 -11.403 12.012", "Al 11.963 -7.349 10.859", "Co 13.960 -11.403 12.012", "Al 11.963 -10.582 13.157", "Co 19.939 -13.024 13.157", "Al 13.964 -8.960 11.997", "Co 15.951 -13.024 13.157", "Al 13.957 -12.210 14.308", "Co 21.933 -14.652 14.308", "Al 15.951 -10.582 13.157", "Co 17.945 -14.652 14.308", "Al 15.951 -13.838 15.459", "Co 23.927 -16.280 15.459", "Al 17.945 -12.210 14.308", "Co 19.939 -16.280 15.459", "Al 17.938 -15.460 16.619", "Co 25.918 -17.902 16.603", "Al 19.939 -13.838 15.459", "Co 21.936 -17.902 16.603", "Al 19.939 -17.072 17.756", "Co 27.914 -19.514 17.735", "Al 21.940 -15.460 16.619", "Co 23.927 -19.542 17.752", "Al 21.943 -18.701 18.926", "Co 29.922 -21.148 18.905", "Al 23.927 -17.094 17.799", "Co 25.907 -21.148 18.905", "Al 23.927 -20.331 20.196", "Co 31.902 -22.797 20.079", "Al 25.910 -18.701 18.926", "Co 27.914 -22.730 20.001", "Al 25.863 -21.953 21.293", "Co 33.955 -24.383 21.149", "Al 27.914 -20.300 20.008", "Co 29.849 -24.383 21.149", "Al 27.914 -23.514 22.322", "Co 35.890 -25.957 22.160", "Al 29.966 -21.953 21.293"]}}, "notes_on_the_results": {"doubts": ["So no moments are included. "]}, "run_times": ["r²SCAN relaxation of the crystal, in VASP (2 atoms): 185 s on 16 vCPUs (Intel Xeon).", "a search of cuts and their faces on the learned potential PET-MAD, 2 runs (28 atoms): 240 to 332 s each on 16 vCPUs (AMD EPYC).", "r²SCAN relaxation of a slab, in VASP, 6 runs (28 to 56 atoms): 1,409 to 8,357 s each on 32 vCPUs (AMD EPYC).", "r²SCAN relaxation of a slab, from a shake, in VASP (28 atoms): 5,824 s on 32 vCPUs (AMD EPYC).", "r²SCAN single point of a slab, in VASP, 6 runs (28 to 56 atoms): 469 to 5,239 s each on 32 vCPUs (AMD EPYC, Intel Xeon).", "r²SCAN single point of the closed cell, in VASP (28 atoms): 1,390 s on 32 vCPUs (AMD EPYC).", "r²SCAN single point of a partly opened cut, in VASP, 10 runs (28 atoms): 1,210 to 1,998 s each on 32 vCPUs (AMD EPYC, Intel Xeon).", "PBEsol relaxation of the crystal, in VASP (2 atoms): 27 s on 16 vCPUs (Intel Xeon).", "PBEsol single point of the closed cell, in VASP (28 atoms): 671 s on 32 vCPUs (AMD EPYC).", "PBEsol single point of a slab, in VASP, 4 runs (28 to 56 atoms): 514 to 3,006 s each on 32 vCPUs (AMD EPYC, Intel Xeon).", "PBEsol single point of a partly opened cut, in VASP (28 atoms): 958 s on 32 vCPUs (AMD EPYC).", "RPBE relaxation of the crystal, in VASP (2 atoms): 32 s on 16 vCPUs (Intel Xeon).", "RPBE single point of the closed cell, in VASP (28 atoms): 489 s on 32 vCPUs (Intel Xeon).", "RPBE single point of a slab, in VASP, 4 runs (28 to 56 atoms): 796 to 5,408 s each on 32 vCPUs (AMD EPYC, Intel Xeon).", "RPBE single point of a partly opened cut, in VASP (28 atoms): 813 s on 32 vCPUs (AMD EPYC).", "r²SCAN+rVV10 single point of the closed cell, in VASP (28 atoms): 1,346 s on 32 vCPUs (AMD EPYC).", "r²SCAN+rVV10 single point of a slab, in VASP, 4 runs (28 to 56 atoms): 1,324 to 4,243 s each on 32 vCPUs (AMD EPYC, Intel Xeon).", "r²SCAN+rVV10 single point of a partly opened cut, in VASP (28 atoms): 2,036 s on 32 vCPUs (AMD EPYC).", "a search of faces in a wider cell on the learned potential PET-MAD, 6 runs (56 atoms): 384 to 1,695 s each on 16 vCPUs (AMD EPYC).", "r²SCAN phonons and stiffness of the unstrained crystal, in VASP (32 atoms): 1,684 s on 32 vCPUs (AMD EPYC)."]}